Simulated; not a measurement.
{"formula": "Na6PdCl8", "space_group": "Fm-3m", "property": "magnetic ordering temperature, exchange couplings and magnons", "method": {"name": "r²SCAN fit to collinear orders' energies, with a classical Monte Carlo", "program": "The DFT code and UppASD 6.0.2", "known_error": "On insulators in our tests, it came within a quarter of the measured ordering temperature for 8 of 17, and was mostly too high."}, "notes": ["The couplings are from the energies of collinear orders, with the relaxed crystal held. 4 runs were made, in cells of up to 30 atoms. The k-meshes have 16 to 18 points.", "The Curie–Weiss temperature is much rougher than an ordering temperature, and can have the wrong sign where couplings compete.", "A coupling's neighbours are the number of such pairs that an atom of its first site has, on average.", "With the same couplings, quantum spins S would have mean-field and Curie–Weiss temperatures (S + 1)/S times as large as these classical ones.", "The remaining notes are on the crystal's structure and ground state.", "r²SCAN can choose the wrong magnetic order, or give one to a crystal that really has none."], "caution": "Some of these results are doubtful; see the notes after them.", "structure": {"cell": {"a": 11.149}, "sites": [["Na", "24d", 0, 0.25, 0.25], ["Pd", "4a", 0, 0, 0], ["Cl", "8c", 0.25, 0.25, 0.25], ["Cl", "24e", 0.2296, 0, 0]], "relaxed_in": "r²SCAN", "starting_structure": "a calculated one from the Alexandria database"}, "values": {"neel_temperature_K": null, "mean_field_temperature_K": 11, "curie_weiss_temperature_K": -32, "model_keeps_the_order": true, "magnon_bandwidth_meV": 5.4, "fastest_magnon_speed_km_per_s": 4.6, "mean_spins_with_what_they_induce_μB": {"Pd": 2.0}, "chief_couplings": [{"pair": "Pd–Pd", "distance_Å": 7.88, "neighbours": 12, "spins": "67% opposed", "J_meV": -0.68}]}, "ground_state": {"method": "r²SCAN", "program": "dft", "energy_above_hull_meV_per_atom": 15, "magnetic_order": "antiferromagnetic"}, "notes_on_the_results": {"notes": ["They are fitted to E = −Σ J e·e over pairs of unit vectors, so a positive J favours parallel spins. There is 1 coupling, out to 7.9 Å, which takes in those of longer bonds. The fit misses the energies by 0.02 meV per spin, where those energies span 5.4 meV per spin.", "All of one atom's couplings add up to: Pd +2.72 meV. In such a sum each counts as positive where it favours this order. In the model, parallel spins lie 5.4 meV per spin above this order, with the structure held.", "In the model this order is stable against every small turn, so no spiral, canting or other order lies lower.", "In a classical Monte Carlo (UppASD) it orders at 3.5 K, against 11 K in mean field. In two directions or three the order has next to no stiffness against a slow twist, since its couplings are weak there, or cancel. The Monte Carlo's figure then rests on what little holds the order together, and on the shape of the sample that was simulated, so it isn't given as a value. Whether and where the real crystal orders would also depend on quantum fluctuations and on the anisotropy, which is left out.", "The magnons are from linear spin-wave theory without anisotropy. The long waves' speed in the slowest direction couldn't be settled.", "The remaining notes are on the crystal's structure and ground state.", "Without a U, the gap in r²SCAN of a compound with moments on an open d shell can be several times too narrow."]}, "run_times": {"this_property": ["r²SCAN single point, 4 runs (30 atoms, spin-polarised): from 17 s (16 k-points) to 37 s (18 k-points) on 4 vCPUs (Intel Xeon), summing to 1.7 min.", "UppASD, classical Heisenberg Monte Carlo temperature scan with the model's ground state and spin waves (2 spins and 12 couplings per cell, supercells of some thousands of spins): 26 s on 16 vCPUs (AMD EPYC).", "Together these used 14 vCPU-minutes."]}}